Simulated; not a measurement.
{"formula": "BaPd5", "space_group": "P6/mmm", "property": "electric field gradients and quadrupole couplings", "method": {"name": "r²SCAN", "program": "dft", "known_error": "In our tests on 74 crystals, 83 quadrupole couplings of various elements lay typically 10% from the measured ones, and within 25% four times in five, though small ones can be far off."}, "notes": ["The gradients are for atoms at rest. Vzz is the tensor's principal value of largest size. A coupling is the size of eQVzz/h, for the isotope's tabulated quadrupole moment Q (Stone, IAEA, INDC(NDS)-0833, 2021). A site's number counts its element's sites in the structure's order."], "caution": "Some of these results are doubtful; see the notes after them.", "values": {"sites": {"Ba": {"Vzz_1e21_V_per_m2": 7.43, "asymmetry": 0.0, "Vzz_axis": "along c", "isotope": "137Ba", "quadrupole_coupling_size_MHz": 42.4, "highest_NQR_line_MHz": 21.2}, "Pd1": {"Vzz_1e21_V_per_m2": null}, "Pd2": {"Vzz_1e21_V_per_m2": null}}}, "structure": {"cell": {"a": 5.546, "c": 4.354}, "sites": [["Ba", "1a", 0, 0, 0], ["Pd", "2c", "1/3", "2/3", 0], ["Pd", "3g", 0.5, 0, 0.5]], "relaxed_in": "r²SCAN", "starting_structure": "a calculated one from the Materials Project"}, "ground_state": {"method": "r²SCAN", "program": "dft", "energy_above_hull_meV_per_atom": 0, "magnetic_order": "none"}, "notes_on_the_results": {"notes": ["In 10²¹ V/m², Vzz comes out as −2.75 (asymmetry 0.00) at Pd1 and −2.83 (asymmetry 0.08) at Pd2. That isn't given as a value, since it's what is left of large parts that cancel, on which our codes have disagreed."]}, "run_times": {"this_property": ["r²SCAN single point with electric field gradients (6 atoms, 4,275 k-points): 5 s on 16 vCPUs (AMD EPYC).", "r²SCAN single point with electric field gradients (6 atoms, 2,160 k-points): 9 s on 4 vCPUs (AMD EPYC).", "Together these used 1.9 vCPU-minutes."]}}